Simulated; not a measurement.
{"formula": "Rb3BrCl2", "space_group": "Immm", "property": "spin–orbit splittings at the band edges", "method": {"name": "r²SCAN with spin–orbit coupling", "program": "dft", "known_error": "In our tests on 11 semiconductors with no atom heavier than tellurium, r²SCAN's split-off energies were typically 5% under the measured ones (in Carrier and Wei, arXiv:cond-mat/0403409), while its gaps are usually too narrow, and its spin splittings have had only one test against measurement (Sakano et al., arXiv:1205.3005)."}, "notes": ["The bands, and so the gap, were made self-consistent with spin–orbit coupling, with no atom moved.", "The crystal has an inversion, which with time reversal keeps every level twofold, so no band's spins are split.", "The remaining notes are on the crystal's structure and ground state.", "The gap of a halide in r²SCAN+rVV10 is typically 25 to 35% too narrow, by our tests."], "values": {"r²SCAN_gap_without_the_coupling_eV": 5.24, "r²SCAN_gap_with_the_coupling_eV": 5.12, "valence_top_at": "Γ", "conduction_bottom_at": "Γ", "valence_split_off_energy_eV": 0.37, "valence_spin_splitting_meV": 0, "valence_spin_splitting_coefficient_α_eV_Å": 0, "conduction_spin_splitting_meV": 0, "conduction_spin_splitting_coefficient_α_eV_Å": 0}, "structure": {"cell": {"a": 4.695, "b": 6.66, "c": 14.104}, "sites": [["Rb", "2a", 0, 0, 0], ["Rb", "4i", 0, 0, 0.3257], ["Br", "2d", 0.5, 0, 0.5], ["Cl", "4j", 0.5, 0, 0.165]], "relaxed_in": "r²SCAN+rVV10", "starting_structure": "a calculated one from the Alexandria database"}, "ground_state": {"method": "r²SCAN+rVV10", "program": "dft", "energy_above_hull_meV_per_atom": 9, "magnetic_order": "none"}, "notes_on_the_results": {"notes": ["Without the coupling, the valence edge at Γ has three levels within 121 meV. With it, the second pair of levels there lies 85 meV lower than the first, and the third 424 meV lower. That fits one threefold level which the crystal field has split, with a split-off energy of 371 meV, though the levels' orbitals weren't examined.", "Without the coupling, the conduction edge isn't a threefold level that lies clear of the other bands, so it gets no split-off energy."]}, "run_times": {"this_property": ["r²SCAN single point, 2 runs (6 atoms): 7 s (48 k-points) and 8 s (200 k-points) on 4 vCPUs (AMD EPYC).", "r²SCAN single point with band energies, 2 runs (6 atoms, 48 k-points): 4 s (bands at 4 k-points) and 11 s (bands at 78 k-points) on 4 vCPUs (AMD EPYC).", "r²SCAN+SOC single point with band energies (6 atoms, 48 k-points, with a search for the band edges over many further k-points): 7 s on 16 vCPUs (AMD EPYC).", "Together these used 3.9 vCPU-minutes."]}}